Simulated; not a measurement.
{"formula": "NpMn2Ge2", "space_group": "I4/mmm", "property": "orbital make-up of the electronic states", "method": {"name": "r²SCAN, with Löwdin's projections of the states", "program": "our DFT code", "known_error": "In our tests on 61 crystals, our DFT code and VASP agreed within 0.05 eV on a centre and 1 point on a share nine times in ten, but another choice of orbitals often changes a share by 10 to 60% of itself, and typically moves a centre by 0.1 eV, or by 0.3 for an early metal's d and 0.7 for a metal's p."}, "notes": ["Our DFT code projects the states on free atoms' orbitals, made orthogonal by Löwdin's method, and our own script averages over energy, so counts and shares are approximate.", "A shell's centre is the mean energy of the middle 80% of its filled states, over all its element's atoms, and its marks are the means around their 10% and 90% points. Its count includes its share of the bonds, so a formally empty shell has one too.", "Energies are from the Fermi level, and states are counted down to −12 eV, or −17 for Np 6d, Ge 4s and Ge 4p. A shell may have gaps between its marks, so its centre is a mean and needn't be a level. Weight in a distant band can pull a mark far out, and the centre too.", "In reality the 5f states of Np are much changed by spin–orbit coupling and by correlation, which are left out, so their figures are only a rough guide.", "Densities of states are of both spins, and are converged to about 5%, except beside narrow peaks and in dips. Those at the Fermi level are averaged over about 0.1 eV, so beside a steep edge they take in its tail.", "The rest of the states lies in shells that aren't named, such as most elements' outer s, or in no orbital, as between the atoms. Most metals' empty p shells aren't projected on, so their neighbours' counts and shares take in part of that weight.", "The d shell of Np is wide enough to take in part of the neighbours' states, so its weight in the filled states and at the Fermi level can be too high.", "The remaining notes are on the crystal's structure and ground state.", "A partly filled 5f shell has several states in r²SCAN, and a calculation can end in one that is up to 0.1 eV per atom above the lowest, with another gap and another ranking of the magnetic orders. In our tests, r²SCAN's volumes for metals with moments on uranium, plutonium or americium ran from 6% too small to 15% too large.", "The ground state's moments on neptunium are the spins alone, without the orbital moments that spin–orbit coupling brings. The real moments on neptunium, and their order, may be quite different, and in many such metals they vanish.", "DFT can miss strong correlation in the 5f bands of neptunium, so the real states at the Fermi level may be quite different.", "r²SCAN can give a metal moments that are too large, or that the real one lacks, and can choose the wrong order.", "r²SCAN's large moments on Mn made several metals' volumes over 5% too large in our tests."], "caution": "The crystal's structure or ground state is in some doubt; see the notes after the results.", "values": {"filled_shells": {"Np 6d": {"electrons_per_atom": 2.5, "centre_eV": -2.85, "lower_mark_eV": -8.7, "upper_mark_eV": -0.5}, "Np 5f": {"electrons_per_atom": 4.1, "centre_eV": -1.0, "lower_mark_eV": -1.6, "upper_mark_eV": -0.7}, "Mn 3d": {"electrons_per_atom": 5.6, "centre_eV": -3.03, "lower_mark_eV": -4.4, "upper_mark_eV": -1.1}, "Ge 4s": {"electrons_per_atom": 1.3, "centre_eV": -9.23, "lower_mark_eV": -10.7, "upper_mark_eV": -5.0}, "Ge 4p": {"electrons_per_atom": 3.2, "centre_eV": -3.2, "lower_mark_eV": -6.0, "upper_mark_eV": -1.1}}, "states_at_the_fermi_level_per_eV_per_atom": 0.3, "mean_states_per_eV_per_atom_in_ranges_from_the_fermi_level": {"−1.5 to 0 eV": 0.98, "−0.3 to 0 eV": 0.39, "0 to 0.3 eV": 0.5, "0 to 1.5 eV": 1.01}, "shares_at_the_fermi_level_percent": {"Mn 3d": 41, "Np 6d": 21, "Ge 4p": 15, "Np 5f": 14, "Ge 4s": 2, "the rest": 7}, "states_at_the_fermi_level_per_eV_per_atom_of_its_element": {"Np 6d": 0.32, "Np 5f": 0.2, "Mn 3d": 0.31, "Ge 4s": 0.013, "Ge 4p": 0.11}}, "structure": {"cell": {"a": 4.13, "c": 10.828}, "sites": [["Np", "2a", 0, 0, 0], ["Mn", "4d", 0, 0.5, 0.25], ["Ge", "4e", 0, 0, 0.3854]], "relaxed_in": "r²SCAN", "starting_structure": "a calculated one from the Materials Project"}, "ground_state": {"method": "r²SCAN", "program": "our DFT code", "energy_above_hull_meV_per_atom": 0, "magnetic_order": "antiferromagnetic"}, "notes_on_the_results": {"notes": ["Within 1.5 eV of the Fermi level the density of states, per eV and atom and averaged over about 0.1 eV, is highest (2.64) at −1.00 eV. It stays above half of that from −1.18 to −0.78 eV. Within 1.5 eV of the Fermi level it is lowest (0.29) at −0.05 eV.", "The remaining notes are on the crystal's structure and ground state.", "In its magnetic order, a distortion strains the crystal by up to 1.6% and shifts atoms by up to 0.04 Å, which is averaged out in the structure that is given."]}, "run_times": {"this_property": ["Our DFT code, r²SCAN single point with density of states (10 atoms, 405 k-points, 2,601-point k-mesh for the density of states, spin-polarised): 86 s on 16 vCPUs (AMD EPYC)."]}}